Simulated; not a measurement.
{"formula": "C16H14S4", "space_group": "P2_1/c", "property": "effective masses", "method": {"name": "r²SCAN+rVV10 without spin–orbit coupling or phonons, as the bare bands' conductivity masses, averaged over each edge's carriers at 300 K", "program": "The DFT code and BoltzTraP2 26.3.1"}, "notes": ["A carrier's mass is the harmonic mean over directions.", "The distance to the next band is the least at one k-point, among the states within 0.1 eV of the edge.", "Coordinates of k are in the reciprocal axes of the conventional cell.", "The remaining notes are on the crystal's structure and ground state.", "In a crystal of molecules, the gap in r²SCAN+rVV10 was typically 35 to 45% narrower than by G₀W₀ in our tests."], "caution": "Some of these results are doubtful; see the notes after them.", "values": {"electron_mass_mₑ": 2.2, "electron_masses_by_direction_mₑ": {"along b": 1.9, "at 15° from c": 2.2, "at 15° from the normal to the bc plane": 2.8}, "electron_density_of_states_mass_mₑ": 3.2, "effective_density_of_conduction_states_at_300_K_per_cm3": 1.4e+20, "conduction_bottom_at": "near k = (0, 0.39, 0)", "distance_to_the_next_conduction_band_eV": 0.0, "hole_mass_mₑ": 5.6, "hole_masses_by_direction_mₑ": {"at 3° from a": 2.8, "along b": 8.0, "at 3° from the normal to the ab plane": 18}, "hole_density_of_states_mass_mₑ": 5.3, "effective_density_of_valence_states_at_300_K_per_cm3": 3.1e+20, "valence_top_at": "Γ", "distance_to_the_next_valence_band_eV": 0.0}, "structure": {"cell": {"a": 10.047, "b": 8.693, "c": 8.829, "beta": 106.9}, "sites": [["C", "4e", 0.0246, 0.0384, 0.0806], ["C", "4e", 0.199, 0.7235, 0.404], ["C", "4e", 0.2244, 0.0044, 0.4739], ["C", "4e", 0.2617, 0.624, 0.8989], ["C", "4e", 0.2808, 0.1476, 0.4613], ["C", "4e", 0.3569, 0.6046, 0.8117], ["C", "4e", 0.3741, 0.1657, 0.3729], ["C", "4e", 0.4116, 0.0392, 0.2977], ["H", "4e", 0.014, 0.0217, 0.832], ["H", "4e", 0.1378, 0.0447, 0.1219], ["H", "4e", 0.1536, 0.5085, 0.0451], ["H", "4e", 0.253, 0.2461, 0.5211], ["H", "4e", 0.384, 0.7036, 0.7523], ["H", "4e", 0.4183, 0.2219, 0.8641], ["H", "4e", 0.4838, 0.0526, 0.2279], ["S", "4e", 0.032, 0.7357, 0.4245], ["S", "4e", 0.277, 0.561, 0.3852]], "relaxed_in": "r²SCAN+rVV10", "starting_structure": "a measured one from the Crystallography Open Database"}, "ground_state": {"method": "r²SCAN+rVV10", "program": "dft", "energy_above_hull_meV_per_atom": 160, "magnetic_order": "none"}, "notes_on_the_results": {"on_the_method": {"known_error": "We have no test on crystals of molecules or on bands as narrow as its holes', whose masses depend strongly on the functional, and whose real carriers often hop as small polarons."}}, "run_times": {"this_property": ["r²SCAN+rVV10 single point with band energies, 7 runs (68 atoms, 18 k-points): from 9 s (bands at 1 k-point) to 1.9 min (bands at 186 k-points) on 16 vCPUs (Intel Xeon), summing to 7.1 min.", "BoltzTraP2, band interpolation and Boltzmann transport (68 atoms, 8 bands, 416 irreducible k-points): 8 s on 4 vCPUs (Intel Xeon).", "Together these used 1.9 vCPU-hours."]}}